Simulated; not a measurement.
{"formula": "Nb6MnRh", "space_group": "I4/mmm", "property": "plasma frequency and Fermi velocity", "method": {"name": "r²SCAN", "program": "The DFT code and BoltzTraP2 26.3.1", "known_error": "In our tests on 28 metals, its plasma frequencies missed the measured ones by 13% in the median and were mostly too high, most of all in the magnets Fe and FeSn, at 1.7 and 2.6 times the measured."}, "notes": ["BoltzTraP2 interpolated the bands from 484 irreducible k-points. The sums over the Fermi surface are at 300 K, without spin–orbit coupling. The plasma frequency is Drude's, unscreened. All electrons are taken to have one mean free path λ, which isn't calculated. Correlations that make electrons heavier are left out.", "These are the figures of the magnetic order that is given, and can change much with that order.", "The remaining notes are on the crystal's structure and ground state.", "r²SCAN can give a metal moments that are too large, or that the real one lacks, and can choose the wrong order."], "values": {"plasma_frequency_eV": 3.73, "rms_fermi_velocity_1e5_m_per_s": 3.9, "resistivity_times_mean_free_path_1e-16_ohm_m2": 15.3, "lowest_plasma_frequency_eV": 2.69, "highest_plasma_frequency_eV": 4.15, "resistivity_times_mean_free_path_along_best_axis_1e-16_ohm_m2": 12.6, "resistivity_times_mean_free_path_along_worst_axis_1e-16_ohm_m2": 27.5}, "structure": {"cell": {"a": 4.604, "c": 12.757}, "sites": [["Nb", "4e", 0, 0, 0.2461], ["Nb", "8g", 0, 0.5, 0.1238], ["Mn", "2a", 0, 0, 0], ["Rh", "2b", 0, 0, 0.5]], "relaxed_in": "r²SCAN", "starting_structure": "a calculated one from the Alexandria database"}, "ground_state": {"method": "r²SCAN", "program": "dft", "energy_above_hull_meV_per_atom": 73, "magnetic_order": "antiferromagnetic"}, "notes_on_the_results": {"notes": ["The plasma frequency is 4.15 eV in the ab plane and 2.69 along c, with a root mean square of 3.73. On their own k-mesh, these sums have 0.59 states per eV and atom at the Fermi level.", "The resistivity times λ is 12.6 × 10⁻¹⁶ Ω m² in the ab plane and 27.5 along c, with a harmonic mean of 15.3."]}, "run_times": {"this_property": ["r²SCAN single point with band energies, 8 runs (16 atoms, 324 k-points, spin-polarised): from 13 s (bands at 40 k-points) to 2.2 min (bands at 320 k-points) on 16 vCPUs, summing to 7.0 min.", "BoltzTraP2, band interpolation and Boltzmann transport, 4 runs (16 atoms, 30 bands): from 5 s (40 irreducible k-points) to 14 s (484 irreducible k-points) on 4 vCPUs (Intel Xeon), summing to 32 s.", "Together these used 1.9 vCPU-hours."]}}